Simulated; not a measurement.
{"series": "The intrinsic stacking fault on (1 1 1) in fcc Au(1−x)Pt(x)", "what_changes": "the composition", "about": "These values are gathered from the members' own records, and the series may have further members that aren't given here. A pair of members is compared in the methods that have both. The methods disagree on it if two put it in opposite orders, each by more than any stated margin, and it's otherwise too close to tell if one is within that margin. Signs are counted likewise. A percentage is null where the mean size is within the margin. Agreement between methods doesn't show that they're right.", "quantities": [{"quantity": "the fault's energy, in mJ/m²", "methods_and_checks": ["r²SCAN relaxed a member in the DFT code, with plane waves and PAW, and any other functional is a single point on that structure, scaled to its own volume but for HSE06 and TASK. The changes from the pure host missed their check against six measured alloys, of Cu, Ag, Ni and Ge. All fell, as measured, but five fell too far, and the median error was 91% (19 mJ/m²). In Cu that can take the energy below zero, where the measured ones stay positive. The one semiconductor was GeSi, whose measured change is within its own error. Real alloys needn't be random."], "members": [{"member": "x = 0", "r2SCAN": 30.5, "PBEsol": 33.0, "RPBE": 24.3}, {"member": "x = 0.083", "note": "Its 3 quasirandom cells span 0.0 mJ/m².", "r2SCAN": 50.7, "PBEsol": 52.2, "RPBE": 42.3}, {"member": "x = 0.25", "note": "Its 3 quasirandom cells span 2.3 mJ/m².", "r2SCAN": 87.3, "PBEsol": 89.3, "RPBE": 73.5}], "agreement": {"margin": 3.0, "all methods": {"on_each_member's_sign": {"agree": 3, "disagree": 0}, "on_each_pair's_order": {"agree": 3, "disagree": 0}}, "PBEsol against r2SCAN": {"on_each_member's_sign": {"agree": 3, "disagree": 0}, "on_each_pair's_order": {"agree": 3, "disagree": 0}, "mean_difference": 2.0, "mean_absolute_difference_as_percent_of_the_mean_size": 3.6, "mean_absolute_difference_in_changes_between_members_as_percent_of_their_mean_size": 1.8}, "RPBE against r2SCAN": {"on_each_member's_sign": {"agree": 3, "disagree": 0}, "on_each_pair's_order": {"agree": 3, "disagree": 0}, "mean_difference": -9.47, "mean_absolute_difference_as_percent_of_the_mean_size": 16.9, "mean_absolute_difference_in_changes_between_members_as_percent_of_their_mean_size": 13.4}}}]}